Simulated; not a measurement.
{"material": "amorphous SiO₂/largely crystalline HfO₂ with an oxide layer of 75% Ho and 25% Nb", "family": "dipole layers between amorphous silica and largely crystalline hafnia", "design": {"dopant": "Nb", "codopant": "Ho", "share": 75}, "added_cations_1e14_per_cm2": {"Ho": 5.44, "Nb": 1.81}, "method": "Learned potentials made this structure. NEP89 quenched the two films, and PET-MAD relaxed them, and then, with every mass set to 25 u, melted the middle of the stack at 5000 K, held it at 3200 K for 4.5 ps, cooled it to 1400 K in 9 ps and then to 100 K, and relaxed it. r²SCAN in our DFT code at 500 eV (PAW, Γ point, dipole correction) then relaxed it for up to 12 steps, towards 0.12 eV/Å. Atoms tagged 0 stayed where the potentials put them, and those tagged 2 moved as one body. The undoped stacks' and crystalline oxides' values were calculated beforehand in our DFT code, with the same PAW files. A threshold shift is the vacuum step of a blank, which is the same stack with a layer of HfO₂, less this stack's. The learned potential is poor for open 4f shells, so it melted Y in place of Ho, and only the DFT relaxation tells the two apart. There Ho is trivalent, with its 4f electrons held in the core, so their levels are left out of the gap.", "check_against_measurements": "This method missed its check: for six elements, differences between mean shifts were 0.32 V off, where 0.25 was allowed and predicting no change gives 0.44. That supports a large change's direction, and not its size. The other quantities are unchecked. No measured shift was compared for Ho. No measured shift was compared for Nb.", "limits": "There is no silicon channel, gate metal or fixed charge, and the layer was put at the interface by hand. The potentials have no explicit long-range electrostatics. PET-MAD's energies favour large dipoles more than r²SCAN's do, so it probably exaggerates differences between layers. The slab's free faces can set its gap. The melt's height is fixed by an assumed volume for each oxide, which the added thickness mostly repeats.", "note": "This is one small glass. Its step scatters from glass to glass by 0.6 to 1.2 V, depending on the layer, so only the mean of many is a prediction. A state's shares are as our DFT code divides it among the atoms, and another division would give other shares.", "caution": "Some of these results are doubtful; see the notes after them.", "zero_of_the_shifts": "The blank only adds HfO₂ to HfO₂, which should shift nothing, yet its vacuum step lies 0.26 ± 0.05 V from that of the stack with no layer, for an unknown cause. So the zero of these shifts is unsure by about that much, and those from the blank were mostly more negative than the measured ones.", "threshold_shift_of_all_cells_V": {"mean": -0.393, "standard_error": 0.077, "cells": 127, "mean_from_the_stack_with_no_layer": -0.137}, "r2SCAN": {"vacuum_step_hafnia_less_silica_eV": -0.346, "slab_gap_eV": 3.519, "highest_filled_state_shares": {"O": 0.95, "Si": 0.0, "Hf": 0.04, "Ho": 0.0, "Nb": 0.0}, "lowest_empty_state_shares": {"O": 0.35, "Si": 0.0, "Hf": 0.14, "Ho": 0.01, "Nb": 0.5}, "threshold_shift_V": -0.799, "largest_force_left_eV_per_angstrom": 0.288, "dopants": {"Ho": {"effective_coordination_number": 5.64, "oxygen_bond_angstrom": 2.262, "share_of_its_oxygens_on_Si": 0.44, "share_of_its_oxygens_on_Hf": 0.65}, "Nb": {"effective_coordination_number": 4.33, "oxygen_bond_angstrom": 1.892, "share_of_its_oxygens_on_Si": 0.0, "share_of_its_oxygens_on_Hf": 0.78}}, "Si_O_Si_bridges": 40, "oxygens_on_one_Si": 15, "O_O_bonds": 0}, "structure_from_the_learned_potentials": {"cell_angstrom": [10.5, 10.5, 29.0], "elements": "O O O O O O O O O Si O O Si Si O Si Si Si O O O O O O O Si O O O O O Si O O O O O O O O O O Si Si Si O Si O O O Si O O O Si Si O O Si Si Si O Si O Si Si O O Si O Si Si O Hf O O Hf Hf Hf O O Hf Hf O O O O Hf O O O O Hf Hf Hf Hf Hf O O O O Hf Hf O O O Hf O Hf O O O Hf Hf O O Hf O O Hf O Hf O O O Hf Hf O O O O O O Hf O O O O O O O O O O Ho Ho Ho Ho O O O O O O O Ho O O O Ho O O Nb O O Nb", "tags": "0110111011010100010100100010011100100001110011011111110100010000010011112111221212211112112211111122211222221222112122222212122111112212221211111111111111111111111111", "positions_angstrom": [[2.528, 2.356, 7.617], [6.045, 1.438, 15.165], [7.791, 1.834, 12.763], [9.384, 2.866, 5.344], [1.292, 2.085, 9.898], [9.364, 3.804, 12.264], [10.243, 6.306, 14.505], [5.701, 1.542, 8.002], [3.922, 1.975, 10.054], [2.43, 8.607, 9.347], [9.777, 0.232, 5.614], [1.919, 6.933, 13.63], [1.121, 2.605, 8.391], [0.353, 6.918, 13.125], [4.651, 5.591, 5.074], [5.046, 5.304, 8.228], [5.757, 1.38, 6.389], [10.349, 10.099, 9.335], [10.267, 6.33, 7.43], [5.208, 1.624, 12.552], [6.161, 8.542, 7.732], [0.676, 4.146, 8.234], [4.718, 9.193, 12.628], [8.3, 8.687, 6.062], [2.06, 7.514, 8.215], [2.782, 2.344, 5.998], [2.302, 0.486, 11.803], [6.246, 7.569, 5.289], [6.214, 5.723, 7.197], [0.016, 8.448, 12.774], [1.392, 9.887, 9.06], [9.208, 5.146, 11.349], [2.756, 3.814, 5.31], [6.211, 10.37, 5.915], [6.549, 2.059, 10.356], [10.495, 1.789, 7.549], [9.468, 9.701, 8.068], [2.093, 6.323, 5.905], [4.251, 1.66, 5.776], [3.933, 9.128, 8.991], [2.254, 8.096, 10.816], [6.086, 8.4, 10.362], [6.706, 8.83, 6.235], [8.045, 3.649, 5.93], [4.988, 2.108, 14.075], [2.384, 2.89, 12.201], [3.29, 5.213, 5.893], [7.26, 8.086, 12.698], [9.661, 10.381, 10.675], [4.785, 6.628, 9.092], [2.563, 1.871, 10.951], [5.415, 3.994, 9.094], [6.951, 10.312, 11.742], [7.742, 5.755, 11.628], [1.117, 7.121, 6.944], [6.589, 1.391, 11.798], [1.428, 1.684, 5.349], [7.371, 4.934, 5.102], [9.78, 4.975, 8.196], [9.04, 2.673, 13.367], [6.162, 5.963, 5.591], [6.855, 2.518, 5.954], [9.676, 9.382, 6.497], [8.59, 4.231, 7.37], [10.389, 1.69, 5.918], [5.253, 8.18, 9.016], [3.717, 4.89, 7.423], [0.492, 8.458, 6.252], [6.066, 8.918, 11.884], [9.287, 5.044, 9.733], [5.324, 2.398, 9.336], [6.861, 6.446, 12.798], [3.622, 9.24, 23.926], [5.508, 1.752, 19.74], [8.734, 2.93, 18.086], [5.863, 1.439, 17.743], [1.873, 2.839, 23.496], [1.873, 8.088, 23.493], [1.754, 1.565, 13.607], [7.124, 6.799, 23.862], [8.902, 9.689, 15.06], [3.622, 5.424, 22.395], [5.373, 8.087, 23.494], [0.363, 4.871, 16.671], [1.491, 10.195, 14.354], [7.097, 0.632, 20.21], [8.681, 5.671, 18.13], [0.126, 0.174, 22.395], [0.189, 2.807, 19.979], [3.511, 2.423, 16.951], [0.12, 3.989, 23.919], [5.371, 9.554, 22.106], [2.157, 3.048, 20.247], [1.586, 6.596, 15.746], [4.028, 7.954, 17.488], [0.199, 10.072, 15.878], [7.437, 2.355, 16.497], [0.566, 8.072, 19.313], [0.124, 6.8, 23.862], [3.624, 1.549, 23.868], [1.873, 4.303, 22.104], [4.452, 0.676, 16.532], [1.585, 9.741, 19.058], [8.875, 9.558, 22.102], [1.875, 1.577, 21.914], [8.876, 6.829, 21.908], [8.873, 2.837, 23.488], [0.124, 9.241, 23.92], [6.591, 5.177, 18.56], [7.12, 3.988, 23.915], [5.369, 1.575, 21.908], [7.124, 1.548, 23.859], [10.17, 4.257, 18.584], [2.062, 6.639, 19.688], [5.373, 6.826, 21.91], [0.32, 0.085, 20.326], [5.371, 2.838, 23.489], [8.872, 4.306, 22.101], [8.878, 1.578, 21.906], [0.122, 5.423, 22.394], [1.875, 6.825, 21.91], [7.123, 0.172, 22.393], [0.688, 8.277, 16.328], [3.623, 3.99, 23.921], [3.156, 4.982, 20.256], [7.122, 5.423, 22.393], [3.623, 0.172, 22.399], [0.209, 5.587, 20.103], [8.359, 0.618, 17.006], [5.829, 3.594, 19.431], [5.381, 6.592, 17.913], [3.453, 1.476, 19.88], [1.876, 9.552, 22.102], [8.874, 8.09, 23.49], [3.149, 9.941, 17.411], [3.622, 6.798, 23.865], [0.123, 1.548, 23.865], [5.37, 4.304, 22.099], [3.179, 8.338, 19.453], [7.123, 9.239, 23.919], [7.173, 5.805, 14.239], [2.786, 4.826, 15.438], [8.641, 3.122, 14.884], [1.742, 3.722, 18.368], [2.618, 8.897, 12.737], [9.135, 1.012, 19.269], [4.891, 5.671, 14.731], [9.022, 9.917, 12.799], [10.448, 6.052, 11.824], [10.187, 1.507, 13.315], [3.569, 7.419, 15.619], [5.266, 6.392, 12.72], [2.421, 6.554, 17.715], [8.205, 8.964, 18.498], [0.477, 0.263, 17.74], [8.963, 7.249, 19.722], [3.649, 1.274, 14.575], [4.947, 3.659, 14.197], [7.845, 7.52, 16.218], [8.661, 5.488, 15.792], [7.274, 5.846, 20.282], [5.66, 9.356, 16.73], [2.075, 3.481, 16.486], [1.119, 2.28, 15.445], [6.811, 4.283, 16.674], [7.609, 9.213, 16.761]]}, "structure_after_r2SCAN": {"cell_angstrom": [10.5, 10.5, 29.0], "elements": "O O O O O O O O O Si O O Si Si O Si Si Si O O O O O O O Si O O O O O Si O O O O O O O O O O Si Si Si O Si O O O Si O O O Si Si O O Si Si Si O Si O Si Si O O Si O Si Si O Hf O O Hf Hf Hf O O Hf Hf O O O O Hf O O O O Hf Hf Hf Hf Hf O O O O Hf Hf O O O Hf O Hf O O O Hf Hf O O Hf O O Hf O Hf O O O Hf Hf O O O O O O Hf O O O O O O O O O O Ho Ho Ho Ho O O O O O O O Ho O O O Ho O O Nb O O Nb", "tags": "0110111011010100010100100010011100100001110011011111110100010000010011112111221212211112112211111122211222221222112122222212122111112212221211111111111111111111111111", "positions_angstrom": [[2.528, 2.356, 7.617], [6.333, 1.885, 15.052], [8.084, 2.033, 12.61], [9.384, 2.866, 5.344], [1.355, 2.105, 9.888], [9.673, 4.013, 12.206], [10.366, 6.624, 14.379], [5.701, 1.542, 8.002], [4.029, 1.984, 10.043], [2.458, 8.627, 9.335], [9.777, 0.232, 5.614], [2.032, 7.146, 13.488], [1.121, 2.605, 8.391], [0.472, 7.212, 12.995], [4.651, 5.591, 5.074], [5.046, 5.304, 8.228], [5.757, 1.38, 6.389], [10.367, 10.176, 9.293], [10.267, 6.33, 7.43], [5.486, 2.111, 12.48], [6.161, 8.542, 7.732], [0.676, 4.146, 8.234], [4.894, 9.486, 12.664], [8.3, 8.687, 6.062], [2.06, 7.514, 8.215], [2.782, 2.344, 5.998], [2.44, 0.608, 11.813], [6.246, 7.569, 5.289], [6.214, 5.723, 7.197], [0.2, 8.77, 12.704], [1.394, 9.884, 9.042], [9.313, 5.337, 11.329], [2.756, 3.814, 5.31], [6.211, 10.37, 5.915], [6.729, 2.159, 10.231], [10.495, 1.789, 7.549], [9.468, 9.701, 8.068], [2.093, 6.323, 5.905], [4.251, 1.66, 5.776], [3.932, 9.142, 8.88], [2.418, 8.212, 10.841], [6.064, 8.575, 10.35], [6.706, 8.83, 6.235], [8.045, 3.649, 5.93], [5.247, 2.568, 14.004], [2.506, 3.045, 12.089], [3.29, 5.213, 5.893], [7.457, 8.312, 12.554], [9.691, 10.628, 10.591], [4.837, 6.642, 9.111], [2.657, 1.949, 10.91], [5.442, 4.017, 9.086], [7.053, 10.536, 11.716], [7.828, 5.842, 11.702], [1.117, 7.121, 6.944], [6.801, 1.633, 11.729], [1.428, 1.684, 5.349], [7.371, 4.934, 5.102], [9.78, 4.975, 8.196], [9.287, 2.894, 13.301], [6.162, 5.963, 5.591], [6.855, 2.518, 5.954], [9.676, 9.382, 6.497], [8.59, 4.231, 7.37], [10.389, 1.69, 5.918], [5.253, 8.213, 9.018], [3.717, 4.89, 7.423], [0.492, 8.458, 6.252], [6.184, 9.134, 11.854], [9.294, 5.134, 9.72], [5.407, 2.426, 9.321], [7.027, 6.705, 12.825], [3.906, 9.969, 23.769], [5.762, 2.25, 19.602], [9.131, 3.215, 17.972], [6.216, 1.826, 17.628], [2.157, 3.568, 23.339], [2.157, 8.817, 23.337], [1.989, 1.802, 13.583], [7.408, 7.528, 23.706], [8.972, 9.844, 14.905], [3.906, 6.153, 22.239], [5.657, 8.816, 23.338], [0.633, 5.299, 16.585], [1.74, 10.464, 14.398], [7.36, 1.186, 20.08], [8.918, 5.995, 18.087], [0.41, 0.903, 22.238], [0.535, 3.654, 20.154], [3.841, 2.856, 16.861], [0.404, 4.719, 23.763], [5.655, 10.283, 21.95], [2.477, 3.682, 20.167], [1.738, 6.974, 15.624], [4.196, 8.413, 17.271], [0.302, 10.378, 15.783], [7.748, 2.739, 16.425], [0.859, 8.801, 19.29], [0.408, 7.529, 23.705], [3.908, 2.279, 23.712], [2.157, 5.032, 21.947], [4.757, 1.11, 16.399], [1.975, 10.417, 19.002], [9.159, 10.287, 21.946], [2.159, 2.306, 21.757], [9.16, 7.558, 21.751], [9.157, 3.566, 23.332], [0.408, 9.97, 23.763], [6.794, 5.707, 18.414], [7.404, 4.717, 23.758], [5.653, 2.304, 21.751], [7.408, 2.277, 23.702], [10.441, 4.676, 18.544], [2.278, 7.293, 19.557], [5.657, 7.555, 21.754], [0.638, 0.868, 20.142], [5.655, 3.567, 23.332], [9.156, 5.036, 21.944], [9.162, 2.307, 21.75], [0.406, 6.152, 22.237], [2.159, 7.554, 21.754], [7.407, 0.901, 22.236], [0.694, 8.571, 16.224], [3.907, 4.72, 23.765], [3.417, 5.628, 20.072], [7.406, 6.152, 22.237], [3.907, 0.902, 22.243], [0.442, 6.275, 19.91], [8.768, 0.966, 16.688], [6.078, 4.102, 19.272], [5.502, 6.874, 17.375], [3.716, 1.856, 19.808], [2.16, 10.281, 21.945], [9.158, 8.819, 23.334], [3.423, 10.423, 17.241], [3.906, 7.527, 23.709], [0.407, 2.278, 23.709], [5.654, 5.034, 21.943], [3.505, 8.883, 19.273], [7.407, 9.968, 23.762], [7.42, 6.228, 14.3], [3.096, 5.314, 15.467], [8.862, 3.46, 14.761], [1.978, 4.035, 18.242], [2.821, 9.083, 12.762], [9.316, 1.183, 18.987], [5.208, 6.073, 14.946], [9.141, 10.164, 12.706], [10.471, 6.395, 11.689], [10.386, 1.682, 13.371], [3.652, 7.947, 15.412], [5.438, 6.723, 12.861], [2.582, 7.099, 17.582], [8.536, 9.58, 18.384], [0.782, 0.637, 17.566], [9.249, 7.755, 19.522], [3.926, 1.674, 14.478], [5.16, 4.104, 14.214], [8.059, 7.811, 16.411], [8.932, 5.83, 15.77], [7.428, 6.575, 20.062], [5.914, 9.744, 16.561], [2.382, 3.894, 16.385], [1.42, 2.786, 15.268], [7.123, 4.651, 16.606], [7.846, 9.57, 16.598]]}, "notes_on_the_results": {"known_limit": "Where our DFT code holds a lanthanide's 4f shell in the core, it uses pslibrary's PAW files with an added f projector. That projector was set by agreement with VASP, so a repeat in VASP isn't wholly independent. "}, "run_times": ["melt and quench of 2 cells with the learned potential PET-MAD, 64 runs (166 atoms): 2,017 to 4,886 s each on 4 vCPUs (AMD EPYC, Intel Xeon).", "r²SCAN relaxation in our DFT code, 128 runs (166 atoms): 128 to 1,450 s each on 16 vCPUs (AMD EPYC, Intel Xeon).", "HSE06 single point in our DFT code, 4 runs (166 atoms): 413 to 630 s each on 16 vCPUs (AMD EPYC)."]}